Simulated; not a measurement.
{"step": "CH3O* → CH3* + O*", "face": "W(110)", "about": "Part of a network of reactions for the thermal atomic layer deposition of W on itself. The slab was cut from the crystal at rev-vdW-DF2's lattice (a = 3.172 Å), and is 6.7 Å thick, with its lowest 50% of atoms held. In rev-vdW-DF2's tests of this slab with Cl, CO and an adatom, a finer k-mesh than the energies' moved an energy of adsorption by up to 0.04 eV (2.1%), a wider cell (where the site was the same) by 0.010 eV (0.5%), and more held layers by 0.02 eV (0.8%), where the percentages are of those energies' mean size.", "method": "Plane-wave PAW DFT in our DFT code. rev-vdW-DF2 made the structures and vibrations, from starts that learned potentials proposed, and r²SCAN+rVV10, optB88-vdW and RPBE are single points on those structures. optB88-vdW is close kin to rev-vdW-DF2, so their agreement shows little, and RPBE has no dispersion, so it binds large fragments too weakly. A star marks what is adsorbed. Each fragment is alone in its cell on a clean face, where a film that grows is crowded and rough. Energies are electronic, with no zero-point energy unless they say so. The slab is W64, with its lowest 32 atoms held, in a cell of 1.14 nm² by 22.5 Å, with a dipole correction. Its k-mesh is 3×3 for structures and 3×3 for energies, which are extrapolated from a Gaussian smearing of 0.2 eV. Each energy had a search for lower electronic states. rev-vdW-DF2's also tested for a magnet, and the other methods have spin only where it found one. Wavenumbers are with the slab held still, so by the reduced mass the stretch of a bond to one of its atoms is too low, by up to about half where that atom is much the lighter. Reactants and products are each at their lowest found, and apart, from runs that aren't among those timed here. Atoms count as bonded within 1.22 times the sum of their covalent radii plus 0.1 Å, and hollows of different stacking aren't told apart.", "search": "The learned potential PET-MAD began 18 scans and 40 guesses with the bonds half made, and refined the lowest, which it also tried at 24 other places. Another learned potential climbed from 32 copies of the lowest tops. DFT tried 4 of the lowest paths, and a lower one may exist. Moves between sites and conformers are taken to be faster than the step. One calculator jumped between all these structures, which is the likely cause of any warning on its trajectory's energy.", "known_errors": ["Against 15 barriers of small molecules on Ru, Rh, Ir and NiAl, derived from measurements (three are those of functionals that match molecular beams, one of them RPBE), the mean absolute error was 0.41 eV (46% of the mean size) in rev-vdW-DF2, 0.50 (55%) in r²SCAN+rVV10, 0.35 (39%) in optB88-vdW and 0.16 (18%) in RPBE. On average rev-vdW-DF2 put the 7 from the gas 0.56 eV (77%) too low, the 5 splittings on the surface 0.29 eV (31%) too low and the 3 recombinations 0.28 eV (22%) too high. In rev-vdW-DF2, 29 differences between them of over 0.2 eV (0.87 on average) were 58% off, and 86% had the right sign. So rev-vdW-DF2 missed our pass mark (0.2 eV and 25%, with differences under 50% off and 85% right in sign). RPBE met it. Trends between faces are barely tested. No measured case had a halogen, a precursor or a large ligand, or was on Mo or a silicide.", "A random 162 steps were searched again on PET-MAD alone, about three times as hard and from another seed. In rev-vdW-DF2 its top was over 0.1 eV lower (about 14% of a typical barrier) in 24, and that much higher in 11. Only 10 of the lower ones were converged saddles that lead to the products, and those were at most 0.5 eV lower.", "As a test of the program alone, VASP made r²SCAN+rVV10 single points on the same structures for 1099 steps of smaller fragments without spin. Its barriers differed from our DFT code's by a mean 0.004 eV (0.6% of their mean size), and by at most 0.03."], "outcome": "The top is a saddle that was converged on DFT's forces, with a negative curvature along its mode. DFT relaxations from its two sides gave the structures before and after it. Those could stop at 0.05 eV/Å, so either may be a shelf and no true minimum.", "top_above_the_reactants_eV": {"rev-vdW-DF2": 1.12, "r²SCAN+rVV10": 1.24, "optB88-vdW": 1.11, "RPBE": 1.08, "range": "0.16 eV, 14% of their mean size (0.13 eV without RPBE)"}, "reaction_energy_eV": {"rev-vdW-DF2": -1.65, "r²SCAN+rVV10": -1.87, "optB88-vdW": -1.54, "RPBE": -1.54, "range": "0.33 eV, 20% of their mean size (0.33 eV without RPBE)", "signs": "agree"}, "rates": {"about": "By transition-state theory, at kT/h over the highest in free energy of the top and the two sides, with no tunnelling, diffusion or count of equivalent paths. Where two fragments meet, a constant is per site, and is to be multiplied by both coverages. The adsorbate's atoms vibrate harmonically on a rigid slab, with imaginary modes and those under 50 cm⁻¹ raised to that, which understates the entropy of what is loosely bound.", "°C": [200, 300, 400], "forward": {"rev-vdW-DF2_zero_point_change_to_the_top_eV": -0.13, "rev-vdW-DF2_prefactor_over_the_top_at_300_°C_per_s": "2.2e+13", "log10_rate_constant_per_s": {"rev-vdW-DF2": [2.7, 4.7, 6.1], "r²SCAN+rVV10": [1.5, 3.6, 5.2], "optB88-vdW": [2.8, 4.8, 6.1], "RPBE": [3.1, 5.0, 6.3], "range": [1.6, 1.4, 1.1], "range_without_RPBE": [1.3, 1.2, 0.9]}}, "backward": {"rev-vdW-DF2_zero_point_change_to_the_top_eV": 0.02, "rev-vdW-DF2_prefactor_over_the_top_at_300_°C_per_s": "1.0e+14", "log10_rate_constant_per_s": {"rev-vdW-DF2": [-15.7, -10.4, -6.7], "r²SCAN+rVV10": [-19.4, -13.5, -9.3], "optB88-vdW": [-14.5, -9.4, -5.9], "RPBE": [-14.2, -9.2, -5.7], "range": [5.2, 4.3, 3.6], "range_without_RPBE": [4.9, 4.1, 3.4]}}}, "in_rev-vdW-DF2": {"apart": {"CH3O*": "O to 3 W", "CH3*": "C to 3 W", "O*": "O to 3 W"}, "along_the_path": {"before": {"eV_against_the_top_on_the_structures_mesh": -1.05, "parting_C1–O5_Å": 1.46, "bonded": "O to 3 W"}, "top": {"eV_against_the_top_on_the_structures_mesh": 0.0, "parting_C1–O5_Å": 1.98, "bonded": "O to 3 W"}, "after": {"eV_against_the_top_on_the_structures_mesh": -2.45, "parting_C1–O5_Å": 2.97, "bonded": "C to 2 W; H to 1 W; O to 3 W"}}, "at_the_top": {"bonds_to_the_slab_Å": {"O5–W(s)": [2.09, 2.14, 2.14]}, "own_bonds_Å": {"C1–H2": 1.09, "C1–H3": 1.09, "C1–H4": 1.09}, "bader_charge_e": -0.85, "bader_charges_e": {"C1": -0.0, "H2": 0.07, "H3": 0.06, "H4": 0.07, "O5": -1.04}, "work_function_eV": {"clean": 5.02, "with_it": 4.6}, "d_band_centre_of_the_bonded_atoms_when_clean_eV": 0.0, "largest_move_of_a_slab_atom_Å": 0.09, "wavenumbers_cm-1": "572i 81 125 139 203 332 393 593 746 1017 1361 1361 2988 3135 3182", "structure_Å": "C1 0.00 0.00 2.86; H2 -0.21 -1.00 3.24; H3 -0.87 0.63 2.66; H4 0.88 0.51 3.25; O5 1.02 -0.72 1.33; W(s) -0.32 0.23 0.03; W(s) 0.68 -2.41 0.04; W(s) 2.50 0.16 0.04"}}, "run_times": ["a search for a fragment's poses with the learned potential PET-MAD (69 atoms): 175 s on 16 vCPUs (Intel Xeon).", "a search for a step's saddles with the learned potential PET-MAD (69 atoms): 1,149 s on 16 vCPUs (AMD EPYC).", "rev-vdW-DF2 search for a saddle and its ends in our DFT code, with the learned potential PET-MAD choosing the steps, 2 runs (69 atoms): 1,318 to 13,909 s each on 16 vCPUs (Intel Xeon).", "rev-vdW-DF2 relaxation of a slab in our DFT code (64 atoms): 78 s on 16 vCPUs (Intel Xeon).", "rev-vdW-DF2 single point on a slab in our DFT code, with a search for lower electronic states, 3 runs (64 to 69 atoms): 35 to 337 s each on 16 vCPUs (AMD EPYC).", "r²SCAN+rVV10 single point on a slab in our DFT code, with a search for lower electronic states, 2 runs (64 to 69 atoms): 196 to 287 s each on 16 vCPUs (Intel Xeon).", "optB88-vdW single point on a slab in our DFT code, with a search for lower electronic states, 2 runs (64 to 69 atoms): 44 to 75 s each on 16 vCPUs (AMD EPYC).", "RPBE single point on a slab in our DFT code, with a search for lower electronic states, 2 runs (64 to 69 atoms): 36 to 39 s each on 16 vCPUs (AMD EPYC).", "searches for saddles and their ends with a learned potential, and not DFT (69 atoms): 14 s on one shared H100.", "rev-vdW-DF2 force constants of an adsorbate by finite differences in our DFT code (69 atoms): 793 s on 16 vCPUs (AMD EPYC)."]}